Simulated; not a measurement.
{"formula": "Ba2MnPt3Sb4", "space_group": "P-4m2", "property": "Mössbauer parameters", "of": {"nucleus": "121Sb"}, "method": {"name": "r²SCAN+rVV10", "program": "dft", "known_error": "In our tests its isomer shifts missed 16 measured ones by 0.5 mm/s on average, and its quadrupole couplings missed 83 measured ones of various elements, three of them Sb's, by 10% in the median."}, "notes": ["The parameters are for atoms at rest. Velocities are for the γ ray of 37.13 keV. The coupling is eQVzz, for the ground level's tabulated quadrupole moment Q of −543 mb (Stone, IAEA, INDC(NDS)-0833, 2021). A site's number counts its element's sites in the structure's order.", "The hyperfine field rests on the calculated magnetic order, leaves out its orbital and dipolar parts, and isn't given as a value. At Sb in Pd₂MnSb it was 15% too large (Phys. Rev. C 13, OSTI 7362589).", "The isomer shift is against InSb, from the density at the nucleus by a straight line that is fitted to the measured shifts of 16 sites. In our tests that line put InSb itself at +0.47 mm/s, and not at zero. How well it ranks similar crystals hasn't been tested.", "Spin–orbit coupling is left out, which can move the gradients at and beside Pt and Sb. In our tests it moved some heavy elements' by next to nothing, and Bi's in Bi₂Se₃ by over half.", "The gradients are those of the magnetic state, whose order, uneven filling of the orbitals or slight distortion can give a site a gradient or an asymmetry that the structure's symmetry forbids.", "The remaining notes are on the crystal's structure and ground state.", "r²SCAN+rVV10 can give a metal moments that are too large, or that the real one lacks, and can choose the wrong order."], "caution": "The crystal's structure or ground state is in some doubt; see the notes after the results.", "structure": {"cell": {"a": 4.719, "c": 10.907}, "sites": [["Ba", "2g", 0, 0.5, 0.2503], ["Mn", "1a", 0, 0, 0], ["Pt", "1b", 0.5, 0.5, 0], ["Pt", "2g", 0, 0.5, 0.6184], ["Sb", "1c", 0.5, 0.5, 0.5], ["Sb", "1d", 0, 0, 0.5], ["Sb", "2g", 0, 0.5, 0.8683]], "relaxed_in": "r²SCAN+rVV10", "starting_structure": "a calculated one from the Alexandria database"}, "values": {"sites": {"Sb1": {"isomer_shift_mm_per_s": -0.22, "quadrupole_coupling_mm_per_s": 7.95, "Vzz_1e21_V_per_m2": -18.1, "asymmetry": 0, "Vzz_axis": "along c", "contact_hyperfine_field_T": null}, "Sb2": {"isomer_shift_mm_per_s": -0.22, "quadrupole_coupling_mm_per_s": 7.78, "Vzz_1e21_V_per_m2": -17.7, "asymmetry": 0, "Vzz_axis": "along c", "contact_hyperfine_field_T": null}, "Sb3": {"isomer_shift_mm_per_s": 1.47, "quadrupole_coupling_mm_per_s": 5.36, "Vzz_1e21_V_per_m2": -12.2, "asymmetry": 0.07, "Vzz_axis": "at right angles to c", "contact_hyperfine_field_T": null}}, "mean_isomer_shift_mm_per_s": 0.62}, "ground_state": {"method": "r²SCAN+rVV10", "program": "dft", "energy_above_hull_meV_per_atom": 45, "magnetic_order": "ferromagnetic", "kind_of_order_is_decided_in_this_method": false}, "notes_on_the_results": {"notes": ["At Sb1 the calculation gives a contact hyperfine field of +9.5 T, counted as positive along the crystal's net spin moment.", "At Sb2 the calculation gives a contact hyperfine field of +1.3 T, counted as positive along the crystal's net spin moment.", "At Sb3 the calculation gives a contact hyperfine field of +4.9 T, counted as positive along the crystal's net spin moment.", "By Löwdin's projections, Sb1's valence shell holds 1.62 s and 3.30 p electrons, of which the p orbital along the axis of Vzz holds 1.23 electrons, and the two across it 1.03 each on average; Sb2's valence shell holds 1.62 s and 3.30 p electrons, of which the p orbital along the axis of Vzz holds 1.23 electrons, and the two across it 1.04 each on average; Sb3's valence shell holds 1.57 s and 3.76 p electrons, of which the p orbital along the axis of Vzz holds 1.33 electrons, and the two across it 1.22 each on average. These counts move charge from anions to cations, so they compare only between sites with like neighbours, and to about 0.03 electron. In our tests an imbalance of under 0.2 electron followed the gradient poorly. In a few test crystals an s electron was worth about −19 mm/s of shift, and a p electron +1.", "The remaining notes are on the crystal's structure and ground state.", "The magnetic order is undecided, since the lowest states are too close to rank with confidence."]}, "run_times": {"this_property": ["r²SCAN+rVV10 single point with electric field gradients, 2 runs (10 atoms, spin-polarised): 76 s (768 k-points) and 2.3 min (1,620 k-points) on 16 vCPUs (AMD EPYC).", "r²SCAN+rVV10 single point (10 atoms, 512 k-points, spin-polarised): 59 s on 16 vCPUs (AMD EPYC).", "Together these used 73 vCPU-minutes."]}}